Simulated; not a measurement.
{"formula": "CaLaAl", "space_group": "C2/m", "property": "magnetic ground state among collinear orders", "method": {"name": "r²SCAN", "program": "dft", "known_error": "On metals with no moment on V to Ni or in an f shell in our tests, it told rightly whether a magnet has a net moment or is an antiferromagnet in 4 of 7, gave moments to 7 of 18 that have no magnetic order, and made weak magnets' moments several times too large. Its competing phases and elements may have used any of our builds. Put on one zero, their energies agreed within 0.13 meV per atom in nine of ten, but about one magnetic run in fifty ended in another state."}, "notes": ["The moments are spins alone, and a site's is that within a sphere whose radius is about 0.4 of its atom's shortest bond."], "caution": "Some of these results are doubtful; see the notes after them.", "structure": {"cell": {"a": 11.355, "b": 5.308, "c": 6.89, "beta": 116.74}, "sites": [["Ca", "4i", 0.1912, 0, 0.1264], ["La", "4i", 0.4432, 0, 0.6863], ["Al", "4i", 0.1317, 0, 0.6128]], "relaxed_in": "r²SCAN", "starting_structure": "a calculated one from the Alexandria database"}, "values": {"magnetic_order": "antiferromagnetic", "kind_of_order_is_decided_in_this_method": true, "net_moment_μB_per_formula_unit": 0.0, "site_moments_μB": {"La": [0.17, -0.17]}, "list_of_orders": [{"order": "the ground state's order (spins opposed in all of the La–La pairs at 3.26 Å)", "energy_meV_per_magnetic_atom": -8.1}, {"order": "parallel spins", "energy_meV_per_magnetic_atom": 0}, {"order": "no moments", "energy_meV_per_magnetic_atom": 12.7}]}, "ground_state": {"method": "r²SCAN", "program": "dft", "energy_above_hull_meV_per_atom": 69}, "notes_on_the_results": {"notes": ["By their coarse meshes of k-points, the list's energies can be several meV off.", "The crystal lies 69 meV per atom above another structure of this formula, one from OQMD in space group P6_3/mmc.", "Spins are opposed in all of the La–La pairs at 3.35 Å and in none at 3.92 Å. The spins form (1 1 −1) layers 2.1 Å apart, two up and two down. DFT often gives a metal weak moments that the real one lacks, so this one's may not be real.", "This is the lowest state found from 13 collinear starts. The list's distances and energies, per La, are from rougher runs with fewer k-points, on the structure relaxed from parallel spins. With the two compared states relaxed and with the full k-points, this state lies 14.6 meV per La below parallel spins."]}}